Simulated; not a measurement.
{"formula": "Rh3AuGe4", "space_group": "Pm", "property": "electric field gradients and quadrupole couplings", "method": {"name": "r²SCAN", "program": "dft", "known_error": "These runs use's own PAW data, which differ from the ground state's."}, "notes": ["The gradients are for atoms at rest. Vzz is the tensor's principal value of largest size. A coupling is the size of eQVzz/h, for the isotope's tabulated quadrupole moment Q (Stone, IAEA, INDC(NDS)-0833, 2021). A site's number counts its element's sites in the structure's order.", "Spin–orbit coupling is left out, which can move the gradients at and beside Au. In our tests it moved some heavy elements' by next to nothing, and Bi's in Bi₂Se₃ by over half."], "caution": "Some of these results are doubtful; see the notes after them.", "values": {"sites": {"Rh1": {"Vzz_1e21_V_per_m2": 3.45, "asymmetry": 0.54}, "Rh2": {"Vzz_1e21_V_per_m2": 4.06, "asymmetry": 0.1}, "Rh3": {"Vzz_1e21_V_per_m2": -4.65, "asymmetry": 0.2}, "Au": {"Vzz_1e21_V_per_m2": 15.0, "asymmetry": 0.61, "Vzz_axis": "along b", "isotope": "197Au", "quadrupole_coupling_size_MHz": 199, "highest_NQR_line_MHz": 105}, "Ge1": {"Vzz_1e21_V_per_m2": -10.1, "asymmetry": 0.37, "isotope": "73Ge", "quadrupole_coupling_size_MHz": 47.9, "highest_NQR_line_MHz": 7.9}, "Ge2": {"Vzz_1e21_V_per_m2": 4.97, "asymmetry": 0.94, "isotope": "73Ge", "quadrupole_coupling_size_MHz": 23.6, "highest_NQR_line_MHz": 3.63}, "Ge3": {"Vzz_1e21_V_per_m2": 13.0, "asymmetry": 0.35, "isotope": "73Ge", "quadrupole_coupling_size_MHz": 61.7, "highest_NQR_line_MHz": 10.2}, "Ge4": {"Vzz_1e21_V_per_m2": 7.62, "asymmetry": 0.13, "isotope": "73Ge", "quadrupole_coupling_size_MHz": 36.1, "highest_NQR_line_MHz": 6.01}}}, "structure": {"cell": {"a": 5.579, "b": 3.615, "c": 6.294, "beta": 90.6}, "sites": [["Rh", "1a", 0, 0, 0], ["Rh", "1a", 0.4971, 0, 0.9057], ["Rh", "1b", 0.4998, 0.5, 0.5117], ["Au", "1b", 0.0048, 0.5, 0.397], ["Ge", "1a", 0.3341, 0, 0.2771], ["Ge", "1a", 0.7974, 0, 0.6366], ["Ge", "1b", 0.2018, 0.5, 0.8005], ["Ge", "1b", 0.6847, 0.5, 0.1142]], "relaxed_in": "r²SCAN", "starting_structure": "a guess, made by putting other elements into another crystal's structure, and relaxing or resizing it with learned potentials"}, "ground_state": {"method": "r²SCAN", "program": "dft", "energy_above_hull_meV_per_atom": 0, "magnetic_order": "none"}, "notes_on_the_results": {"notes": ["By Löwdin's projections in the DFT code, Au's d orbitals hold 9.50 electrons, and dxy + dx²−y² − (dxz + dyz)/2 − dz² is −0.03, with z along the axis of Vzz. These counts move charge from anions to cations, so they compare only between sites with like neighbours, and to about 0.03 electron. A positive imbalance makes Vzz more positive, but uneven p orbitals, which aren't counted, often outweigh it.", "The gradient at Au is less sure than the known error says. Those of linear gold(I) were 11 to 38% too small, and those of square-planar gold(III) up to 1.9 mm/s off, most of all where the measured one is near zero.", "At Rh1, Rh2, Rh3, Ge1, Ge2, Ge3 and Ge4, a coarser mesh of k-points may change the gradient by up to a quarter, or by 0.04 × 10²¹ V/m² where it is small.", "Where the asymmetry is near 1, Vzz's sign and axis say little."]}, "run_times": {"this_property": ["r²SCAN single point with electric field gradients (8 atoms, 3,168 k-points): 99 s on 16 vCPUs (Intel Xeon).", "r²SCAN single point with electric field gradients on a coarser k-mesh as a check (8 atoms, 1,456 k-points): 3.1 min on 4 vCPUs (Intel Xeon).", "r²SCAN single point (8 atoms, 672 k-points): 25 s on 16 vCPUs (AMD EPYC).", "Together these used 45 vCPU-minutes."]}}